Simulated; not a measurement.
{"formula": "KBeAsO4", "space_group": "I-4", "property": "relaxed structure and formation energy", "method": {"name": "r²SCAN", "program": "dft", "known_error": "On oxides and halides in our tests, it missed measured formation enthalpies by 0.07 eV per atom and volumes by 1% on average. Its competing phases and elements may have used any of our builds. Put on one zero, their energies agreed within 0.13 meV per atom in nine of ten, but about one magnetic run in fifty ended in another state."}, "notes": ["A learned potential took the relaxation's first steps, and DFT finished it. No distortion of lower symmetry was looked for, except any that an order of spins or orbitals brings, so the crystal may be unstable against one.", "The hull is built from a list of measured and predicted phases of these elements, in the same method. Most of those were relaxed by a learned potential and then loosely by DFT, which in a few left the potential's cell as it was.", "The formation energy is relative to bcc K, hcp Be, black As (not its usual form) and O₂ molecules.", "The gap in r²SCAN is typically 20 to 30% too narrow, by our tests."], "structure": {"cell": {"a": 5.197, "c": 7.205}, "sites": [["K", "2a", 0, 0, 0], ["Be", "2c", 0, 0.5, 0.25], ["As", "2b", 0, 0, 0.5], ["O", "8g", 0.0956, 0.2487, 0.3675]], "relaxed_in": "r²SCAN", "before_relaxation": {"source": "a calculated one from the Alexandria database", "space_group": "I-4", "cell": {"a": 5.264, "c": 7.311}, "sites": [["K", "2a", 0, 0, 0], ["Be", "2c", 0, 0.5, 0.25], ["As", "2b", 0, 0, 0.5], ["O", "8g", 0.0967, 0.2502, 0.3668]]}}, "values": {"formation_energy_eV_per_atom": -2.086, "energy_above_hull_meV_per_atom": 14, "cohesive_energy_eV_per_atom": 4.78, "band_gap_eV": 5.21, "gap_is_direct": true, "least_direct_gap_eV": 5.21, "density_g_per_cm3": 3.19, "volume_Å3_per_atom": 13.9, "magnetic_order": "none", "dimensions_of_bonding": 3, "is_polar": false, "nearest_neighbours_Å": {"Be–O": 1.63, "As–O": 1.68, "K–O": 2.65}, "neighbours": {"K": "8 O (4 at 2.65 and 4 at 2.99 Å) [4 more O at 3.49 Å]", "Be": "4 O at 1.63 Å [BeO₄ tetrahedron, angles 106 to 118°]", "As": "4 O at 1.68 Å [AsO₄ tetrahedron]", "O": "1 Be at 1.63 Å, 1 As at 1.68 Å and 2 K at 2.65 and 2.99 Å"}, "shortest_distances_of_other_pairs_Å": {"K–Be": 3.16}, "lowest_mixture_of_other_formulas": [{"formula": "KAsO3", "space_group": "Pbcn", "share_of_atoms": 0.714, "formation_energy_eV_per_atom": -1.671, "structure_is_from": "the Materials Project"}, {"formula": "BeO", "space_group": "P6_3mc", "share_of_atoms": 0.286, "formation_energy_eV_per_atom": -2.978, "structure_is_from": "the Materials Project"}], "energy_above_that_mixture_meV_per_atom": -42}, "notes_on_the_results": {"notes": ["Through its 4 O, Be shares corners with 4 As. Through its 4 O, As shares corners with 4 Be. That count leaves out K.", "The crystal lies 14 meV per atom above another structure of this formula, one built by analogy with a form of KBePO₄, in space group Pna2_1. That structure has a formation energy of −2.100 eV per atom and 13.5 Å³ per atom, and is listed with 28 atoms in its primitive cell. On its own mesh of k-points, that structure's gap is 4.8 eV in r²SCAN.", "The relaxed crystal is itself among the listed phases, one from Alexandria.", "No moments survive from a start with parallel spins.", "The band gap is direct, at Γ."]}, "run_times": {"relaxation_and_ground_state": ["The learned potential PET-MAD, first guess at the structure, which DFT may not use (7 atoms): 13 s on 4 vCPUs (AMD EPYC).", "r²SCAN single point, 2 runs (7 atoms): 5 s (7×7×7 k-mesh) and 16 s (108 k-points, spin-polarised) on 4 vCPUs.", "r²SCAN relaxation (7 atoms, 108 k-points, 5 steps): 11 s on 4 vCPUs (Intel Xeon Platinum 8488C).", "r²SCAN single point with band energies, 2 runs (7 atoms, 108 k-points): 3 s (bands at 3 k-points) and 7 s (bands at 78 k-points) on 4 vCPUs.", "Together these used 3.7 vCPU-minutes."]}}